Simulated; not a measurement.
{"formula": "Ba2RuRhSi2", "space_group": "P-4m2", "property": "relaxed structure and formation energy", "method": {"name": "r²SCAN+rVV10", "program": "dft", "known_error": "On layered crystals in our tests, it missed measured formation enthalpies by 0.08 eV per atom and volumes by 1.9% on average. Its competing phases and elements may have used any of our builds. Put on one zero, their energies agreed within 0.13 meV per atom in nine of ten, but about one magnetic run in fifty ended in another state."}, "notes": ["A learned potential took the relaxation's first steps, and DFT finished it. No distortion of lower symmetry was looked for, except any that an order of spins or orbitals brings, so the crystal may be unstable against one.", "The hull is built from a list of measured and predicted phases of these elements, in the same method. Most of those were relaxed by a learned potential and then loosely by DFT, which in a few left the potential's cell as it was.", "In our tests the cohesive energies of 22 transition metals missed by 0.4 eV per atom on average, and a compound carries its elements' errors in proportion.", "The states at the Fermi level are averaged over about 0.1 eV.", "The formation energy is relative to bcc Ba, hcp Ru, fcc Rh and diamond Si.", "Our list of phases has no other structure of this formula, so none was compared.", "r²SCAN+rVV10 can give a metal moments that are too large, or that the real one lacks, and can choose the wrong order."], "caution": "Some of these results are doubtful; see the notes after them.", "structure": {"cell": {"a": 4.195, "c": 9.493}, "sites": [["Ba", "2g", 0, 0.5, 0.2907], ["Ru", "1a", 0, 0, 0], ["Rh", "1b", 0.5, 0.5, 0], ["Si", "2g", 0, 0.5, 0.8842]], "relaxed_in": "r²SCAN+rVV10", "before_relaxation": {"source": "a calculated one from the Open Quantum Materials Database", "space_group": "P-4m2", "cell": {"a": 4.24, "c": 9.614}, "sites": [["Ba", "2g", 0, 0.5, 0.2869], ["Ru", "1a", 0, 0, 0], ["Rh", "1b", 0.5, 0.5, 0], ["Si", "2g", 0, 0.5, 0.884]]}}, "values": {"formation_energy_eV_per_atom": -0.736, "energy_above_hull_meV_per_atom": 0, "cohesive_energy_eV_per_atom": 5.17, "band_gap_eV": 0.0, "states_at_fermi_level_per_eV_per_atom": 0.45, "unenhanced_sommerfeld_coefficient_mJ_per_K2_per_mol_of_atoms": 1.07, "density_g_per_cm3": 5.32, "volume_Å3_per_atom": 27.84, "magnetic_order": "ferromagnetic", "kind_of_order_is_decided_in_this_method": false, "net_moment_μB_per_formula_unit": 0.71, "dimensions_of_bonding": 2, "is_polar": false, "nearest_neighbours_Å": {"Rh–Si": 2.37, "Ru–Si": 2.37, "Ba–Si": 3.4}, "neighbours": {"Ba": "4 Si at 3.40 Å, 2 Ru at 3.47 Å, 2 Rh at 3.47 Å and 4 Ba at 4.19 Å [1 more Si at 3.86 Å]", "Ru": "4 Si at 2.37 Å, 4 Rh at 2.97 Å and 4 Ba at 3.47 Å", "Rh": "4 Si at 2.37 Å, 4 Ru at 2.97 Å and 4 Ba at 3.47 Å", "Si": "2 Ru at 2.37 Å, 2 Rh at 2.37 Å and 4 Ba at 3.40 Å [1 more Ba at 3.86 Å]"}, "shortest_distances_of_other_pairs_Å": {"Si–Si": 3.69}, "lowest_mixture_of_other_formulas": [{"formula": "BaRhSi", "space_group": "P4/nmm", "share_of_atoms": 0.5, "formation_energy_eV_per_atom": -0.84, "structure_is_from": "OQMD"}, {"formula": "BaRuSi", "space_group": "P4/nmm", "share_of_atoms": 0.5, "formation_energy_eV_per_atom": -0.608, "structure_is_from": "OQMD"}], "energy_above_that_mixture_meV_per_atom": -12}, "notes_on_the_results": {"notes": ["A rougher run with slight opposed spins ended close enough in energy to parallel spins that those may not be the lowest, so the kind of order isn't decided.", "The strongest bonds, judged by their lengths, form layers, and the shortest contact between those is Ba–Ba at 4.96 Å."]}, "run_times": {"relaxation_and_ground_state": ["The learned potential PET-MAD, first guess at the structure, which DFT may not use (6 atoms): 15 s on 4 vCPUs (Intel Xeon).", "r²SCAN+rVV10 single point, 4 runs (6 atoms): from 10 s (64 k-points, spin-polarised) to 19 s (256 k-points, spin-polarised, light settings) on 4 vCPUs (AMD EPYC), summing to 57 s.", "r²SCAN+rVV10 single point, 3 runs (12 atoms, 128 k-points, spin-polarised, light settings): 14 to 48 s each on 16 vCPUs (AMD EPYC), summing to 89 s.", "r²SCAN+rVV10 relaxation, 3 runs (6 atoms): from 20 s (256 k-points, spin-polarised, 6 steps) to 29 s (576 k-points, spin-polarised, 5 steps) on 16 vCPUs (AMD EPYC), summing to 70 s.", "r²SCAN+rVV10 single point (6 atoms, 256 k-points, spin-polarised, light settings): 2.5 min on 4 vCPUs (AMD EPYC).", "r²SCAN+rVV10 single point (12 atoms, 128 k-points, spin-polarised, light settings): 32 s on 16 vCPUs (AMD EPYC).", "r²SCAN+rVV10 single point with band energies (6 atoms, 576 k-points, bands at 144 k-points, spin-polarised): 26 s on 16 vCPUs (AMD EPYC).", "Together these used 73 vCPU-minutes."]}}